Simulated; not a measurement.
{"formula": "Ni3Al", "space_group": "Pm-3m", "property": "the elastic constants, and the bulk, shear and Young's moduli", "method": {"name": "small strains, starting from the crystal as relaxed in LDA", "program": "our DFT code", "run_in": "LDA", "as_run": ["Our DFT code strained the relaxed crystal, in LDA."], "in_general": "The cell is strained slightly along each independent direction, its atoms are relaxed, and the elastic constants are read from the stresses, in the ground state's own method and magnetic order. The moduli are Hill's means for a dense polycrystal at 0 K. They say how a perfect crystal gives at first, and nothing of when it yields or breaks. Our DFT code, VASP or ABINIT gives the forces and stresses, and our own scripts fit the constants to them. Outside our DFT code they also relax the atoms, and they correct VASP's stress for its cutoff."}, "notes": ["Our DFT code strained the relaxed crystal, in LDA."], "caution": "Some of these results are doubtful; see the notes after them.", "values": {"bulk_modulus_in_GPa": 222, "shear_modulus_in_GPa": 96, "Young's_modulus_in_GPa": 251}, "structure": {"cell": {"a": 3.48}, "sites": [["Ni", "3c", 0, 0.5, 0.5], ["Al", "1a", 0, 0, 0]], "relaxed_in": "LDA", "starting_structure": "a calculated one from the Materials Project"}, "notes_on_the_results": {"notes": ["Elastic constants in GPa (atoms relaxed under strains of about 2%): C₁₁ = 286, C₁₂ = 190, C₄₄ = 152.", "A polycrystal, by Hill's mean: bulk modulus 222 GPa, shear modulus 95.6 GPa, Young's modulus 251 GPa, Poisson's ratio 0.31. The crystal is so anisotropic that the mean is only a rough guide, since Reuss's and Voigt's bounds put the shear modulus between 81.2 and 110 GPa."]}, "run_times": {"this_calculation": ["Our DFT code, LDA relaxation in a fixed cell for the elastic constants, 3 runs (4 atoms, 21×21×21 k-mesh, spin-polarised, 1 step): 10 to 46 s each on 16 vCPUs (Intel Xeon), summing to 94 s."]}}